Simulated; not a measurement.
{"formula": "BaMg2Si2", "space_group": "I4/mmm", "property": "surface energy and work function", "of": {"face": "(0 0 1)", "termination": "half a plane of Ba, with Si at 1.24 Å beneath it as cut"}, "method": {"name": "r²SCAN on a slab", "program": "dft", "known_error": "In our r²SCAN tests, work functions were 0.2 eV too low on average and up to 0.7 (37 faces of 16 crystals), and five elements' mean surface energies within 21% of measurement; compounds' are untested."}, "notes": ["The surface stress is rough: in our test on one face of a metal, it went from 0.8 to 1.9 N/m with the mesh and the thickness.", "The cut leaves half of one plane on each side, and a face that ends in a whole plane can have very different values.", "The cut breaks 18.5 Ba–Mg (3.61 Å), 18.5 Ba–Si (3.51 Å) and 4.6 Si–Si (2.47 Å) bonds per nm², for the two new faces together.", "The slab is bare and stoichiometric. A learned potential (PET-OMat) chose its cut and starting positions, from which r²SCAN relaxed it. A reconstruction may have been missed, and no other thickness was tried."], "caution": "The crystal's structure or ground state is in some doubt; see the notes after the results.", "structure": {"cell": {"a": 4.652, "c": 11.024}, "sites": [["Ba", "2a", 0, 0, 0], ["Mg", "4d", 0, 0.5, 0.25], ["Si", "4e", 0, 0, 0.3878]], "relaxed_in": "r²SCAN", "starting_structure": "a measured one from the Crystallography Open Database", "slab": {"atoms": 30, "thickness_A": 16.5, "surface_cell": {"a": 4.65, "b": 9.3, "gamma": 90.0}}}, "values": {"surface_energy_J_per_m2": 0.83, "work_function_eV": 2.45, "tensile_surface_stress_averaged_over_directions_N_per_m": 0.9, "outer_atoms_move_out_from_slab_middle_A": {"Ba": 0.02}}, "ground_state": {"method": "r²SCAN", "program": "dft", "energy_above_hull_meV_per_atom": 0, "magnetic_order": "none"}, "notes_on_the_results": {"notes": ["The remaining notes are on the crystal's structure and ground state.", "Learned potentials relaxed some other structures of this formula and put them higher, and DFT didn't calculate them, so one may still be lower."]}, "run_times": {"this_property": ["The learned potential PET-OMat, first guess at the structure, which DFT may not use (5 atoms): 10 s on 4 vCPUs (AMD EPYC).", "The learned potential PET-OMat, screening and relaxations of candidate slabs, 3 runs (at most 112 atoms): from 27 s (1 face) to 1.9 min (12 faces) on 16 vCPUs (AMD EPYC), summing to 2.8 min.", "r²SCAN relaxation in a fixed cell, 4 runs (cell with vacuum): from 29 s (20 atoms, 64 k-points, 4 steps) to 44 s (40 atoms, 24 k-points, 5 steps) on 16 vCPUs (AMD EPYC), summing to 2.3 min.", "r²SCAN single point, 6 runs: from 14 s (10 atoms, 864 k-points) to 56 s (20 atoms, 144 k-points, cell with vacuum) on 16 vCPUs (AMD EPYC), summing to 3.5 min.", "r²SCAN single point, 2 runs (5 atoms): 43 s (2,304 k-points) and 45 s (1,656 k-points) on 4 vCPUs (AMD EPYC).", "Together these used 2.4 vCPU-hours.", "These runs were for 4 cuts of its faces together."]}}